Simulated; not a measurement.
{"material": "amorphous SiO₂/largely crystalline HfO₂ with an oxide layer of 50% Al and 50% Ca, at 3.6×10¹⁴ cations/cm²", "family": "thinner and thicker dipole layers between amorphous silica and largely crystalline hafnia", "design": {"dopant": "Al", "codopant": "Ca", "share": 50, "cations": 4}, "added_cations_1e14_per_cm2": {"Al": 1.81, "Ca": 1.81}, "method": "Learned potentials made this structure. NEP89 quenched the two films, and PET-MAD relaxed them, and then, with every mass set to 25 u, melted the middle of the stack at 5000 K, held it at 3200 K for 4.5 ps, cooled it to 1400 K in 9 ps and then to 100 K, and relaxed it. r²SCAN at 500 eV (PAW, Γ point, dipole correction) then relaxed it for up to 12 steps, towards 0.12 eV/Å. Atoms tagged 0 stayed where the potentials put them, and those tagged 2 moved as one body. The undoped stacks' and crystalline oxides' values were calculated beforehand in the DFT code, with the same PAW files. A threshold shift is the vacuum step of a blank, which is the same stack with a layer of HfO₂, less this stack's. The blank's layer has as many cations as this one. What HSE06 adds to the blank is taken from a blank with eight. No cell was tested for whether bonds still join the silica to the hafnia.", "check_against_measurements": "At this dose the method failed its check. With La, Al and Y, mean shifts from the blank were 0.165 V off, where predicting no shift gives 0.166, though the three came out in the measured order. From the stack with no layer, which wasn't the check's zero, they were 0.05 V off. The measured values were interpolated or scaled from other doses, and the other elements and quantities are unchecked at this one. Measured with Al alone, in other stacks: +40 mV for each 10¹⁴/cm² (Suarez-Segovia et al., IEEE Electron Device Letters), and +0.12 V for 0.56 nm of its oxide (Zheng et al., IEEE Transactions on Electron Devices, 2022). No measured shift was compared for Ca.", "limits": "There is no silicon channel, gate metal or fixed charge, and the layer was put at the interface by hand. The potentials have no explicit long-range electrostatics. PET-MAD's energies favour large dipoles more than r²SCAN's do, so it probably exaggerates differences between layers. The slab's free faces can set its gap. The melt's height is fixed by an assumed volume for each oxide, which the added thickness mostly repeats.", "note": "This is one small glass. Its step scatters from glass to glass by 0.6 to 1.2 V, depending on the layer, so only the mean of many is a prediction. A state's shares are as the DFT code divides it among the atoms, and another division would give other shares.", "zero_of_the_shifts": "The blank only adds HfO₂ to HfO₂, which should shift nothing, yet its vacuum step lies 0.21 ± 0.05 V from that of the stack with no layer, for an unknown cause. So the zero of these shifts is unsure by about that much, and those from the blank were mostly more negative than the measured ones.", "threshold_shift_of_all_cells_V": {"mean": -0.305, "standard_error": 0.076, "cells": 128, "mean_from_the_stack_with_no_layer": -0.091}, "r2SCAN": {"vacuum_step_hafnia_less_silica_eV": -0.279, "slab_gap_eV": 4.129, "highest_filled_state_shares": {"Si": 0.0, "O": 0.95, "Hf": 0.05, "Al": 0.0, "Ca": 0.0}, "lowest_empty_state_shares": {"Si": 0.01, "O": 0.44, "Hf": 0.55, "Al": 0.0, "Ca": 0.0}, "threshold_shift_V": -1.266, "largest_force_left_eV_per_angstrom": 0.065, "dopants": {"Al": {"effective_coordination_number": 3.88, "oxygen_bond_angstrom": 1.751, "share_of_its_oxygens_on_Si": 0.43, "share_of_its_oxygens_on_Hf": 0.57}, "Ca": {"effective_coordination_number": 5.35, "oxygen_bond_angstrom": 2.508, "share_of_its_oxygens_on_Si": 0.6, "share_of_its_oxygens_on_Hf": 0.8}}, "Si_O_Si_bridges": 38, "oxygens_on_one_Si": 20, "O_O_bonds": 0}, "structure_from_the_learned_potentials": {"cell_angstrom": [10.5, 10.5, 28.0], "elements": "Si O Si Si Si O O O O Si O O Si O O O O O Si O O Si O O Si Si O Si O Si O O O O Si O O Si O Si O O O Si Si O Si Si Si O Si O O O Si O O O O O O O O Si O O O O O Si O O O Hf Hf Hf Hf Hf Hf O Hf O Hf O O O O O Hf Hf O O O O Hf O O O Hf O O O O O Hf O O O O Hf Hf Hf Hf O O O O O O O O Hf O Hf O O O Hf O O O O Hf O O O O Hf O Hf O O Hf O O Al Ca O O Ca Al O O", "tags": "111101100011101111100011001001100010010001111001001111000110010000110111121221211111212122211222211112121211212212112211112112211122112222221222111111111", "positions_angstrom": [[8.875, 9.246, 12.004], [10.159, 10.146, 11.948], [6.235, 6.261, 11.08], [2.322, 7.344, 9.76], [8.864, 7.868, 6.633], [0.134, 2.279, 12.585], [1.477, 6.152, 10.457], [5.533, 2.681, 6.97], [7.373, 4.471, 6.33], [2.384, 2.802, 9.186], [4.519, 10.099, 10.85], [9.323, 3.802, 10.575], [6.335, 4.316, 17.266], [10.433, 10.126, 8.861], [4.511, 5.412, 14.652], [8.694, 1.21, 10.035], [8.875, 8.272, 10.662], [3.468, 1.864, 9.951], [7.894, 7.527, 9.667], [9.747, 3.645, 5.681], [7.304, 3.575, 8.774], [9.928, 2.061, 6.061], [1.676, 2.99, 15.079], [2.378, 0.285, 12.196], [4.35, 5.27, 9.09], [6.373, 3.944, 7.481], [2.539, 8.478, 10.86], [0.784, 9.171, 7.849], [3.167, 4.187, 8.971], [1.251, 6.109, 12.068], [0.678, 4.579, 12.264], [6.188, 0.344, 5.951], [8.029, 0.079, 7.797], [1.421, 7.861, 8.534], [0.175, 3.331, 11.355], [2.064, 2.247, 7.722], [4.922, 0.519, 8.304], [7.302, 2.655, 13.758], [10.311, 8.581, 6.712], [8.949, 4.845, 6.463], [3.718, 6.763, 9.17], [10.245, 5.499, 14.445], [7.454, 10.136, 11.793], [8.557, 4.448, 9.346], [4.734, 0.869, 9.884], [1.906, 10.106, 7.166], [2.13, 1.106, 6.589], [7.502, 1.149, 11.137], [5.07, 1.144, 6.804], [5.334, 5.141, 7.821], [3.303, 9.558, 11.808], [3.968, 8.802, 13.115], [6.108, 1.537, 10.426], [7.884, 5.847, 10.049], [7.746, 10.481, 6.191], [3.649, 1.097, 6.006], [9.071, 6.394, 5.958], [5.249, 5.147, 10.474], [4.762, 4.013, 17.616], [9.815, 1.931, 7.69], [0.899, 1.515, 5.59], [7.893, 2.132, 12.314], [9.45, 4.824, 8.02], [9.256, 0.728, 8.629], [8.181, 7.773, 8.118], [7.981, 8.925, 5.751], [6.03, 1.704, 14.09], [6.34, 6.542, 12.613], [8.751, 1.072, 5.474], [1.554, 7.579, 16.88], [6.344, 7.625, 10.17], [1.11, 2.894, 10.13], [1.655, 6.469, 18.798], [6.989, 9.132, 22.097], [10.427, 3.618, 14.54], [8.739, 6.548, 20.998], [5.236, 1.297, 20.996], [3.295, 5.131, 18.466], [5.237, 6.546, 20.999], [6.585, 5.948, 17.006], [8.647, 2.277, 16.93], [0.879, 0.338, 14.537], [10.064, 7.406, 14.433], [4.83, 6.493, 18.887], [1.736, 10.427, 22.466], [0.055, 6.816, 16.861], [10.492, 5.14, 20.519], [9.92, 3.955, 16.674], [10.488, 9.135, 22.098], [1.737, 6.547, 21.003], [10.484, 10.389, 20.514], [3.043, 6.721, 16.742], [8.778, 1.112, 18.815], [3.486, 10.384, 20.512], [10.488, 3.883, 22.1], [6.989, 2.41, 20.708], [1.735, 2.733, 22.523], [4.134, 9.21, 17.539], [6.496, 5.719, 14.606], [1.406, 9.026, 17.597], [7.485, 3.516, 18.035], [8.739, 7.984, 22.525], [5.348, 7.775, 15.17], [5.237, 10.425, 22.468], [7.117, 10.398, 18.339], [10.489, 7.665, 20.708], [8.66, 2.497, 14.788], [0.024, 1.249, 16.876], [8.736, 10.426, 22.472], [3.533, 0.387, 18.226], [8.739, 1.297, 20.997], [3.488, 9.133, 22.096], [0.077, 10.388, 18.372], [1.737, 7.987, 22.526], [5.36, 0.963, 18.816], [1.735, 0.95, 18.946], [6.99, 10.383, 20.512], [3.487, 7.659, 20.71], [9.043, 9.123, 17.956], [8.894, 6.169, 18.838], [0.23, 7.24, 12.563], [5.04, 7.552, 17.222], [10.487, 2.417, 20.705], [3.476, 7.163, 14.357], [1.744, 3.938, 18.303], [6.989, 7.66, 20.709], [8.735, 5.175, 22.469], [0.124, 5.098, 18.281], [1.574, 7.825, 15.17], [3.128, 1.227, 16.473], [5.238, 2.733, 22.522], [3.484, 5.132, 20.516], [8.351, 7.316, 17.356], [7.305, 0.801, 16.634], [6.985, 5.134, 20.514], [3.487, 2.41, 20.708], [5.236, 5.174, 22.472], [3.486, 3.881, 22.099], [8.739, 2.734, 22.525], [1.735, 1.299, 20.994], [6.711, 8.489, 17.781], [5.238, 7.984, 22.523], [6.988, 3.881, 22.097], [1.737, 5.176, 22.479], [8.61, 8.594, 13.454], [0.796, 0.578, 12.849], [4.296, 2.971, 15.262], [8.23, 6.964, 15.367], [2.641, 6.217, 12.857], [6.157, 9.734, 13.891], [1.495, 1.344, 15.779], [6.448, 3.87, 15.705], [7.204, 4.252, 13.432]]}, "structure_after_r2SCAN": {"cell_angstrom": [10.5, 10.5, 28.0], "elements": "Si O Si Si Si O O O O Si O O Si O O O O O Si O O Si O O Si Si O Si O Si O O O O Si O O Si O Si O O O Si Si O Si Si Si O Si O O O Si O O O O O O O O Si O O O O O Si O O O Hf Hf Hf Hf Hf Hf O Hf O Hf O O O O O Hf Hf O O O O Hf O O O Hf O O O O O Hf O O O O Hf Hf Hf Hf O O O O O O O O Hf O Hf O O O Hf O O O O Hf O O O O Hf O Hf O O Hf O O Al Ca O O Ca Al O O", "tags": "111101100011101111100011001001100010010001111001001111000110010000110111121221211111212122211222211112121211212212112211112112211122112222221222111111111", "positions_angstrom": [[8.843, 9.221, 11.978], [10.117, 10.123, 11.874], [6.222, 6.244, 11.057], [2.314, 7.332, 9.75], [8.864, 7.868, 6.633], [0.067, 2.249, 12.536], [1.43, 6.144, 10.392], [5.533, 2.681, 6.97], [7.373, 4.471, 6.33], [2.384, 2.802, 9.186], [4.492, 10.093, 10.846], [9.323, 3.825, 10.575], [6.152, 4.189, 17.146], [10.433, 10.126, 8.861], [4.356, 5.355, 14.561], [8.685, 1.225, 10.02], [8.852, 8.232, 10.652], [3.463, 1.865, 9.952], [7.868, 7.513, 9.653], [9.747, 3.645, 5.681], [7.304, 3.575, 8.774], [9.928, 2.061, 6.061], [1.53, 2.954, 15.049], [2.318, 0.298, 12.11], [4.35, 5.27, 9.09], [6.373, 3.944, 7.481], [2.519, 8.469, 10.843], [0.784, 9.171, 7.849], [3.167, 4.187, 8.971], [1.23, 6.079, 12.003], [0.757, 4.529, 12.21], [6.188, 0.344, 5.951], [8.029, 0.079, 7.797], [1.421, 7.861, 8.534], [0.172, 3.314, 11.328], [2.064, 2.247, 7.722], [4.922, 0.519, 8.304], [7.131, 2.605, 13.663], [10.311, 8.581, 6.712], [8.949, 4.845, 6.463], [3.718, 6.763, 9.17], [9.946, 5.342, 14.277], [7.427, 10.105, 11.736], [8.554, 4.446, 9.342], [4.717, 0.861, 9.881], [1.906, 10.106, 7.166], [2.13, 1.106, 6.589], [7.479, 1.123, 11.103], [5.07, 1.144, 6.804], [5.334, 5.141, 7.821], [3.258, 9.562, 11.791], [3.873, 8.822, 13.118], [6.091, 1.529, 10.397], [7.862, 5.837, 10.04], [7.746, 10.481, 6.191], [3.649, 1.097, 6.006], [9.071, 6.394, 5.958], [5.239, 5.122, 10.468], [4.573, 3.877, 17.475], [9.815, 1.931, 7.69], [0.899, 1.515, 5.59], [7.848, 2.114, 12.268], [9.45, 4.824, 8.02], [9.256, 0.728, 8.629], [8.181, 7.773, 8.118], [7.981, 8.925, 5.751], [5.874, 1.62, 13.931], [6.305, 6.567, 12.581], [8.751, 1.072, 5.474], [1.374, 7.387, 16.902], [6.315, 7.602, 10.131], [1.086, 2.86, 10.095], [1.431, 6.41, 18.544], [6.768, 9.003, 21.949], [10.255, 3.499, 14.485], [8.518, 6.419, 20.85], [5.016, 1.168, 20.848], [3.112, 4.988, 18.307], [5.016, 6.417, 20.851], [6.4, 5.819, 16.892], [8.435, 2.13, 16.81], [0.81, 0.292, 14.452], [9.931, 7.265, 14.393], [4.629, 6.345, 18.762], [1.515, 10.298, 22.319], [-0.17, 6.678, 16.701], [10.271, 5.011, 20.371], [9.715, 3.825, 16.578], [10.267, 9.006, 21.95], [1.516, 6.418, 20.855], [10.263, 10.26, 20.366], [2.898, 6.56, 16.635], [8.558, 0.988, 18.67], [3.265, 10.255, 20.364], [10.267, 3.754, 21.952], [6.768, 2.28, 20.56], [1.514, 2.604, 22.375], [3.901, 9.071, 17.38], [6.336, 5.649, 14.528], [1.193, 8.892, 17.521], [7.293, 3.38, 17.914], [8.518, 7.855, 22.377], [5.227, 7.682, 15.096], [5.016, 10.296, 22.32], [6.902, 10.275, 18.208], [10.268, 7.536, 20.56], [8.466, 2.415, 14.702], [-0.173, 1.146, 16.74], [8.515, 10.297, 22.324], [3.326, 0.242, 18.112], [8.518, 1.168, 20.849], [3.267, 9.004, 21.948], [-0.125, 10.27, 18.234], [1.516, 7.858, 22.378], [5.148, 0.826, 18.671], [1.522, 0.841, 18.796], [6.769, 10.254, 20.364], [3.266, 7.53, 20.562], [8.835, 9.031, 17.775], [8.684, 6.059, 18.704], [0.178, 7.153, 12.544], [4.859, 7.436, 17.13], [10.266, 2.288, 20.557], [3.34, 7.127, 14.319], [1.522, 3.851, 18.246], [6.768, 7.53, 20.561], [8.514, 5.046, 22.321], [-0.116, 4.971, 18.146], [1.418, 7.67, 15.141], [2.978, 1.145, 16.384], [5.017, 2.604, 22.374], [3.263, 5.003, 20.368], [8.147, 7.221, 17.237], [7.096, 0.653, 16.478], [6.764, 5.004, 20.366], [3.266, 2.281, 20.56], [5.015, 5.045, 22.324], [3.265, 3.752, 21.951], [8.518, 2.605, 22.377], [1.514, 1.17, 20.846], [6.507, 8.359, 17.728], [5.017, 7.855, 22.375], [6.767, 3.752, 21.949], [1.516, 5.047, 22.331], [8.585, 8.577, 13.427], [0.739, 0.553, 12.78], [4.119, 2.884, 15.119], [8.035, 6.888, 15.259], [2.643, 6.246, 12.729], [6.086, 9.671, 13.86], [1.351, 1.294, 15.719], [6.271, 3.753, 15.584], [6.98, 4.187, 13.307]]}, "run_times": ["melt and quench of 2 cells with the learned potential PET-MAD, 64 runs (153 atoms): 3,004 to 7,152 s each on 4 vCPUs (AMD EPYC).", "r²SCAN relaxation, 128 runs (153 atoms): 80 to 699 s each on 16 vCPUs (AMD EPYC, Intel Xeon).", "HSE06 single point, 4 runs (153 atoms): 375 to 753 s each on 16 vCPUs (AMD EPYC, Intel Xeon)."]}